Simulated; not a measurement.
{"property": "core-level binding energies and their shifts (XPS)", "molecule": "benzotriazole", "molecule_name": "benzotriazole", "structure_from": "One conformer of a single free molecule, which r²SCAN+rVV10 in our DFT code relaxed from the learned potential OrbMol's. Some such vapours are largely dimers, and some of these compounds may never have been made.", "series": ["Core levels of aromatic rings, as free molecules, changing the ring"], "definition": "A binding energy is the energy that takes one electron out of that atom's core shell, with the other electrons relaxed and the nuclei held, as in the main line of an X-ray photoelectron spectrum (XPS). It counts from the vacuum level. A shift is this line less the other, so that a positive one is a higher binding energy. Its initial-state part is the change in the depth of the shell's Kohn–Sham level without a hole, and its final-state part is the rest, which is negative where the hole is better screened. Satellites, multiplets and vibrations are left out.", "method": "Plane-wave PAW DFT in VASP 6.6.1, in r²SCAN, HSE06, RPBE and PBEsol, all on that one structure, with a cutoff of 450 eV, real-space projectors, Gaussian smearing of 0.05 eV and a cube 16 Å wide, with the Coulomb kernel cut off. The PAW files are C, N_GW and H. Each energy is the difference of two self-consistent total energies, with and without the hole (ΔSCF). The hole is spherical and has no spin, and the rest of the core is frozen. The runs have no spin. The electron leaves the molecule. With a hole the bands' fillings are held, with few or no empty bands, so VASP's warnings of too few bands and of their order are expected. The energy is minimised until a step gains under 3 meV, or for at most 40 steps (twice, if those still gain over 30), in PBEsol from the ground state's orbitals, and then in each other functional from the last one's. That aims at the state which grows out of the ground state, though where the hole pulls an empty level down, electrons can drift into it. Charges are Bader's, from critic2, and count the hole's own. They're only a rough guide to a shift, since a hole makes its atom's basin swell, and the border between two atoms of one element moves easily.", "scale": "The calculation gives only differences, so each functional is made to match one measured line of each element, which no shift depends on: C 1s at 290.84 eV in CH4 gas (as given by Wang and Chong, 2025); N 1s at 405.52 eV in NH3 gas (as given by Jana and Herbert, 2023).", "known_errors": "Our lab check was on free molecules. r²SCAN missed 90 measured shifts between two gases or two atoms of one by 0.14 eV on average, or 7% of their mean size (HSE06 by 0.16 eV, RPBE by 0.21 eV and PBEsol by 0.17 eV), and by 0.8 at most, and had the right sign in 86 of the 86 of 0.2 eV or more. That met our own marks. On the molecules by which we chose the PAW files, r²SCAN's shifts differed on average from those of all-electron PySCF, whose whole core relaxes, by 0.05 eV for C (1%; 10 molecules; 0.03 eV in the final-state part alone) and 0.04 eV for N (1%; 8 molecules; 0.02 eV in the final-state part alone). A line also depends on its structure: bonds 0.02 Å shorter moved one molecule's Hf 4f by 0.22 eV.", "lines": [{"line": "C 1s", "atom": "C1", "which_is": "C bonded to H and 2 C", "atoms_like_it_with_itself": 1, "bond_lengths_ang": {"H": [1.08], "C": [1.38, 1.41]}, "binding_energy_eV": {"r²SCAN": 290.48, "HSE06": 290.52, "RPBE": 290.37, "PBEsol": 290.57}, "shifts": [{"from": "free CH4's C bonded to 4 H", "eV": {"r²SCAN": -0.36, "HSE06": -0.32, "RPBE": -0.47, "PBEsol": -0.27}, "initial-state_part_in_r²SCAN_eV": 1.08, "final-state_part_in_r²SCAN_eV": -1.44}], "in_r²SCAN": {"bader_charge_without_and_with_the_hole_e": [-0.05, -1.23]}}, {"line": "C 1s", "atom": "C2", "which_is": "C bonded to H and 2 C", "atoms_like_it_with_itself": 1, "bond_lengths_ang": {"H": [1.08], "C": [1.38, 1.41]}, "binding_energy_eV": {"r²SCAN": 290.62, "HSE06": 290.68, "RPBE": 290.5, "PBEsol": 290.69}, "shifts": [{"from": "free CH4's C bonded to 4 H", "eV": {"r²SCAN": -0.22, "HSE06": -0.16, "RPBE": -0.34, "PBEsol": -0.15}, "initial-state_part_in_r²SCAN_eV": 1.25, "final-state_part_in_r²SCAN_eV": -1.47}], "in_r²SCAN": {"bader_charge_without_and_with_the_hole_e": [0.13, -1.2]}}, {"line": "C 1s", "atom": "C3", "which_is": "C bonded to H and 2 C", "atoms_like_it_with_itself": 1, "bond_lengths_ang": {"H": [1.08], "C": [1.38, 1.39]}, "binding_energy_eV": {"r²SCAN": 290.77, "HSE06": 290.8, "RPBE": 290.65, "PBEsol": 290.85}, "shifts": [{"from": "free CH4's C bonded to 4 H", "eV": {"r²SCAN": -0.07, "HSE06": -0.04, "RPBE": -0.19, "PBEsol": 0.01}, "initial-state_part_in_r²SCAN_eV": 1.39, "final-state_part_in_r²SCAN_eV": -1.46}], "in_r²SCAN": {"bader_charge_without_and_with_the_hole_e": [-0.1, -1.24]}}, {"line": "C 1s", "atom": "C4", "which_is": "C bonded to N and 2 C", "atoms_like_it_with_itself": 1, "bond_lengths_ang": {"N": [1.36], "C": [1.39, 1.41]}, "binding_energy_eV": {"r²SCAN": 291.79, "HSE06": 291.87, "RPBE": 291.64, "PBEsol": 291.87}, "shifts": [{"from": "free CH4's C bonded to 4 H", "eV": {"r²SCAN": 0.95, "HSE06": 1.03, "RPBE": 0.8, "PBEsol": 1.03}, "initial-state_part_in_r²SCAN_eV": 2.24, "final-state_part_in_r²SCAN_eV": -1.29}], "in_r²SCAN": {"bader_charge_without_and_with_the_hole_e": [0.34, -0.79]}}, {"line": "N 1s", "atom": "N5", "which_is": "N bonded to H, C and N", "atoms_like_it_with_itself": 1, "bond_lengths_ang": {"H": [1.01], "C": [1.36], "N": [1.36]}, "binding_energy_eV": {"r²SCAN": 406.92, "HSE06": 406.97, "RPBE": 406.78, "PBEsol": 406.98}, "shifts": [{"from": "free NH3's N bonded to 3 H", "eV": {"r²SCAN": 1.4, "HSE06": 1.45, "RPBE": 1.26, "PBEsol": 1.46}, "initial-state_part_in_r²SCAN_eV": 3.08, "final-state_part_in_r²SCAN_eV": -1.68}], "in_r²SCAN": {"bader_charge_without_and_with_the_hole_e": [-0.89, -0.93]}}, {"line": "N 1s", "atom": "N6", "which_is": "N bonded to 2 N", "atoms_like_it_with_itself": 1, "bond_lengths_ang": {"N": [1.29, 1.36]}, "binding_energy_eV": {"r²SCAN": 406.16, "HSE06": 406.3, "RPBE": 406.0, "PBEsol": 406.22}, "shifts": [{"from": "free NH3's N bonded to 3 H", "eV": {"r²SCAN": 0.64, "HSE06": 0.78, "RPBE": 0.48, "PBEsol": 0.7}, "initial-state_part_in_r²SCAN_eV": 2.53, "final-state_part_in_r²SCAN_eV": -1.89}], "in_r²SCAN": {"bader_charge_without_and_with_the_hole_e": [-0.08, -0.31]}}, {"line": "N 1s", "atom": "N7", "which_is": "N bonded to N and C", "atoms_like_it_with_itself": 1, "bond_lengths_ang": {"N": [1.29], "C": [1.38]}, "binding_energy_eV": {"r²SCAN": 405.18, "HSE06": 405.31, "RPBE": 405.04, "PBEsol": 405.26}, "shifts": [{"from": "free NH3's N bonded to 3 H", "eV": {"r²SCAN": -0.34, "HSE06": -0.21, "RPBE": -0.48, "PBEsol": -0.26}, "initial-state_part_in_r²SCAN_eV": 1.36, "final-state_part_in_r²SCAN_eV": -1.7}], "in_r²SCAN": {"bader_charge_without_and_with_the_hole_e": [-0.56, -0.69]}}, {"line": "C 1s", "atom": "C8", "which_is": "C bonded to N and 2 C", "atoms_like_it_with_itself": 1, "bond_lengths_ang": {"N": [1.38], "C": [1.4, 1.41]}, "binding_energy_eV": {"r²SCAN": 291.17, "HSE06": 291.24, "RPBE": 291.04, "PBEsol": 291.28}, "shifts": [{"from": "free CH4's C bonded to 4 H", "eV": {"r²SCAN": 0.33, "HSE06": 0.4, "RPBE": 0.2, "PBEsol": 0.44}, "initial-state_part_in_r²SCAN_eV": 1.64, "final-state_part_in_r²SCAN_eV": -1.31}], "in_r²SCAN": {"bader_charge_without_and_with_the_hole_e": [0.4, -0.82]}}, {"line": "C 1s", "atom": "C9", "which_is": "C bonded to H and 2 C", "atoms_like_it_with_itself": 1, "bond_lengths_ang": {"H": [1.08], "C": [1.38, 1.4]}, "binding_energy_eV": {"r²SCAN": 290.57, "HSE06": 290.62, "RPBE": 290.45, "PBEsol": 290.64}, "shifts": [{"from": "free CH4's C bonded to 4 H", "eV": {"r²SCAN": -0.27, "HSE06": -0.22, "RPBE": -0.39, "PBEsol": -0.19}, "initial-state_part_in_r²SCAN_eV": 1.19, "final-state_part_in_r²SCAN_eV": -1.46}], "in_r²SCAN": {"bader_charge_without_and_with_the_hole_e": [0.1, -1.25]}}], "agreement_of_the_functionals": {"shifts_whose_sign_they_agree_on": 8, "shifts_whose_sign_they_disagree_on": 0, "other_shifts_within_0.1_eV_of_zero_in_one_or_more": 1, "their_mean_span": "0.23 eV, or 45% of the shifts' mean size"}, "structure": {"about": "In Å. The atoms with lines are numbered.", "atoms": ["C1 0.00 0.00 0.00", "C2 0.22 -1.39 -0.04", "C3 1.49 -1.93 -0.09", "C4 2.55 -1.02 -0.10", "N5 3.90 -1.13 -0.15", "N6 4.49 0.10 -0.14", "N7 3.56 1.00 -0.09", "C8 2.34 0.37 -0.07", "C9 1.05 0.90 -0.01", "H -1.02 0.37 0.04", "H -0.64 -2.06 -0.03", "H 1.65 -3.00 -0.12", "H 4.48 -1.95 -0.18", "H 0.89 1.97 0.02"]}, "run_times": ["the ground state of a molecule in VASP, in PBEsol and then RPBE and then r²SCAN and then HSE06 (14 atoms): 214 s on 16 vCPUs (AMD EPYC).", "a core hole of a molecule in VASP, in PBEsol and then RPBE and then r²SCAN and then HSE06, 9 runs (14 atoms): 112 to 184 s each on 16 vCPUs (AMD EPYC, Intel Xeon)."]}